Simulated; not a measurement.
{"formula": "LaPd2Al3", "space_group": "P6/mmm", "property": "optical response and colour of a metal", "method": {"name": "r²SCAN", "program": "dft", "known_error": "In our tests on 21 metals, its reflectance near 633 nm missed the measured one by 4 percentage points in the median, but by 19 to 28 in copper, TiN and AuAl₂, and in an earlier test by 38 in VN."}, "notes": ["The spectrum is that of independent particles, without local fields or spin–orbit coupling. The free electrons' damping isn't calculated, but taken as 0.1 eV. The transitions between bands are smeared by 0.1 eV, and their lifetimes, which would smooth peaks and dips, are left out.", "A reflectance is a flat surface's at normal incidence, and the colour is that of its mirror reflection in daylight. They and ε are means over polarisations. The film is free-standing and has that mean ε, and the sunlight is AM1.5G. The sphere is far smaller than the wavelength, and a value for a range is a mean over photon energy. The dip is the lowest clear local minimum from 390 to 750 nm, and its place is only rough.", "r²SCAN misplaces the f levels of La, so the transitions from or to them are unreliable.", "The lowest plasmon is taken as the first energy at which ε₁ rises through zero with an ε₂ under 2, or under 5 if that zero is sharp. The strongest peak of energy loss can lie far higher. Over 8 eV ε₁ often grazes zero, so the plasmon can be many eV wide, and another zero could have counted. Its energy hasn't been tested against measurement."], "caution": "The crystal's structure or ground state is in some doubt; see the notes after the results.", "values": {"unscreened_plasma_energy_of_free_electrons_eV": 5.57, "least_unscreened_plasma_energy_over_polarisations_eV": 5.15, "polarisation_of_plasmon_and_onset": "across c", "lowest_plasmon_eV": 14.59, "interband_onset_eV": null, "reflectance_percent": {"450 nm": 44, "550 nm": 52, "633 nm": 51, "650 nm": 51}, "permittivity_at_633_nm": {"ε1": 0.11, "ε2": 16}, "dip_in_reflectance": {"wavelength_nm": 660, "reflectance_percent": 51}, "interband_ε2": {"0.5 eV": 23, "0.75 eV": 15, "1 eV": 15, "1.25 eV": 14, "1.5 eV": 14, "2 eV": 16, "3 eV": 11, "5 eV": 7.8}, "colour_CIELAB": {"L*": 77, "a*": -1, "b*": 7, "C*": 7}, "sunlight_absorbed_by_an_opaque_piece_percent": 41, "daylight_through_a_10_nm_film_percent": 31, "width_of_hyperbolic_range_eV": 0.0, "absorption_of_a_small_sphere_in_water_um2_per_um3": {"400 to 700 nm": 21, "700 to 1350 nm": 8.0}, "mean_interband_ε2_from_800_to_2500_nm": 15}, "structure": {"cell": {"a": 5.499, "c": 4.258}, "sites": [["La", "1a", 0, 0, 0], ["Pd", "2c", "1/3", "2/3", 0], ["Al", "3g", 0.5, 0, 0.5]], "relaxed_in": "r²SCAN", "starting_structure": "a measured one from the Crystallography Open Database"}, "ground_state": {"method": "r²SCAN", "program": "dft", "energy_above_hull_meV_per_atom": 0, "magnetic_order": "none"}, "notes_on_the_results": {"notes": ["The free electrons' plasma energy is 5.57 eV (5.8 across c and 5.2 along c). The plasmon is given for light polarised across c, where the crystal conducts best. That polarisation's ε₁ first rises through zero at 3.50 eV, but with an ε₂ of 7.3 that is too damped to count as a plasmon. The lowest zero that is sharp, or has little loss, is the plasmon at 14.59 eV.", "For light polarised across c, the ε₂ of the transitions between bands is already over 1 at 0.3 eV, the lowest energy that is looked at, so no onset is given. A clear window, in which it stays under 1 just above the plasmon, is looked for only where the plasmon lies under 5 eV.", "At 633 nm, by axis, ε is −2.5 + 15i across c and 5.3 + 19i along c. Depending on the polarisation, it reflects 52% across c and 49% along c, a contrast of 3 points.", "The absorption of a small sphere of it in water has no strong, clear peak between 0.5 and 5 eV, but rises to 60 μm² per μm³ by 5 eV. The sphere's plasmon needs ε₁ near −3.5 and a small ε₂.", "From 1.52 eV to 2.07 eV, ε₁ is negative for one polarisation and positive for another, and that is the widest of several such stretches. But to count as hyperbolic it has to be larger in size than ε₂ in both, and no such range is 0.05 eV wide. Within that stretch it comes nearest at 1.79 eV, where ε is −3.4 + 14i across c and 3.9 + 16i along c.", "The remaining notes are on the crystal's structure and ground state.", "Learned potentials relaxed some other structures of this formula and put them higher, and DFT didn't calculate them, so one may still be lower."]}, "run_times": {"this_property": ["r²SCAN single point with independent-particle optics (6 atoms, 640 k-points, 56 empty bands): 7.4 min on 4 vCPUs (AMD EPYC)."]}}